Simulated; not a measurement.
{"formula": "Cs4BaF6", "space_group": "R-3c", "property": "relaxed structure and formation energy", "method": {"name": "r²SCAN", "program": "dft", "known_error": "On oxides and halides in our tests, it missed measured formation enthalpies by 0.07 eV per atom and volumes by 1% on average. Its competing phases and elements may have used any of our builds. Put on one zero, their energies agreed within 0.13 meV per atom in nine of ten, but about one magnetic run in fifty ended in another state."}, "notes": ["A learned potential took the relaxation's first steps, and DFT finished it. No distortion of lower symmetry was looked for, except any that an order of spins or orbitals brings, so the crystal may be unstable against one.", "The hull is built from a list of measured and predicted phases of these elements, in the same method. Most of those were relaxed by a learned potential and then loosely by DFT, which in a few left the potential's cell as it was.", "A label such as Cs1 counts that element's sites, in the structure's order.", "The formation energy is relative to bcc Cs, bcc Ba and F₂ molecules.", "Our list of phases has no other structure of this formula, so none was compared.", "The gap of a halide in r²SCAN is typically 25 to 35% too narrow, by our tests."], "structure": {"cell": {"a": 11.637, "c": 14.596}, "sites": [["Cs", "6a", 0, 0, 0.25], ["Cs", "18e", 0.3561, 0, 0.25], ["Ba", "6b", 0, 0, 0], ["F", "36f", 0.0261, 0.1886, 0.3959]], "relaxed_in": "r²SCAN", "before_relaxation": {"source": "a calculated one from the Alexandria database", "space_group": "R-3c", "cell": {"a": 11.983, "c": 14.709}, "sites": [["Cs", "6a", 0, 0, 0.25], ["Cs", "18e", 0.3471, 0, 0.25], ["Ba", "6b", 0, 0, 0], ["F", "36f", 0.0319, 0.188, 0.3956]]}}, "values": {"formation_energy_eV_per_atom": -3.164, "energy_above_hull_meV_per_atom": 54, "cohesive_energy_eV_per_atom": 4.08, "band_gap_eV": 6.33, "gap_is_direct": true, "least_direct_gap_eV": 6.33, "density_g_per_cm3": 4.56, "volume_Å3_per_atom": 25.93, "magnetic_order": "none", "dimensions_of_bonding": 3, "is_polar": false, "nearest_neighbours_Å": {"Ba–F": 2.56, "Cs–F": 2.96}, "neighbours": {"Cs1": "6 F at 2.96 Å [distorted CsF₆ trigonal prism]", "Cs2": "8 F at 3.00 to 3.41 Å", "Ba": "6 F at 2.56 Å [BaF₆ octahedron]", "F": "1 Ba at 2.56 Å and 5 Cs at 2.96 to 3.41 Å"}, "shortest_distances_of_other_pairs_Å": {"Cs–Ba": 3.65}, "lowest_mixture_of_other_formulas": [{"formula": "CsF", "space_group": "Fm-3m", "share_of_atoms": 0.727, "formation_energy_eV_per_atom": -2.856, "structure_is_from": "the Materials Project"}, {"formula": "BaF2", "space_group": "Fm-3m", "share_of_atoms": 0.273, "formation_energy_eV_per_atom": -4.183, "structure_is_from": "the Materials Project"}], "energy_above_that_mixture_meV_per_atom": 54}, "notes_on_the_results": {"notes": ["The relaxed crystal is itself among the listed phases, one from Alexandria.", "No moments survive from a start with parallel spins.", "The band gap is direct, at Γ."]}, "run_times": {"relaxation_and_ground_state": ["The learned potential PET-MAD, first guess at the structure, which DFT may not use (22 atoms): 8 s on 4 vCPUs (AMD EPYC).", "r²SCAN single point, 2 runs (22 atoms): 17 s (80 k-points) and 18 s (3×3×3 k-mesh, spin-polarised) on 4 vCPUs (Intel Xeon).", "r²SCAN relaxation (22 atoms, 3×3×3 k-mesh, 5 steps): 13 s on 16 vCPUs (Intel Xeon).", "r²SCAN single point with band energies, 3 runs (22 atoms, 3×3×3 k-mesh): from 6 s (bands at 19 k-points) to 13 s (bands at 27 k-points) on 16 vCPUs (Intel Xeon), summing to 28 s.", "Together these used 14 vCPU-minutes."]}}